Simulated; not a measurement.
{"formula": "Ti4AuC3", "space_group": "P6_3/mmc", "property": "Bader charges", "method": {"name": "r²SCAN, with Bader's analysis of the density", "program": "our DFT code", "known_error": "In our tests on over 100 crystals, our DFT code's and VASP's mean charges of an element differed by 0.01 e in the median, and by about 0.3 e at most, in perchlorates, where our DFT code's match a calculation with all the electrons."}, "notes": ["Sites are numbered by element in the order of the structure's list, and are given only where an element's atoms differ by 0.05 e or more.", "A Bader charge is not an oxidation state: in a salt it's usually smaller, and in an alloy it also counts how the atoms share the space.", "Our own script averages the atoms' charges, and gives any maximum of the density on a bond between two like atoms of a non-metal or metalloid to those atoms.", "Electrons between the atoms, as in an electride, count as an atom's unless the density has a maximum there.", "The values leave out spin–orbit coupling."], "structure": {"cell": {"a": 3.077, "c": 23.481}, "sites": [["Ti", "4e", 0, 0, 0.1541], ["Ti", "4f", "1/3", "2/3", 0.0512], ["Au", "2c", "1/3", "2/3", 0.25], ["C", "2a", 0, 0, 0], ["C", "4f", "1/3", "2/3", 0.6086]], "relaxed_in": "r²SCAN", "starting_structure": "a calculated one from the Open Quantum Materials Database"}, "values": {"mean_charges_e": {"Ti": 1.7, "Au": -1.1, "C": -1.9}, "charges_of_unlike_sites_e": {"Ti1": 1.63, "Ti2": 1.76}, "mean_basin_volumes_Å3": {"Ti": 8.5, "Au": 23.8, "C": 12.8}}, "ground_state": {"method": "r²SCAN", "program": "our DFT code", "energy_above_hull_meV_per_atom": 4, "magnetic_order": "none"}, "run_times": {"this_property": ["Our DFT code, r²SCAN single point with Bader charges (16 atoms, 768 k-points): 29 s on 4 vCPUs (AMD EPYC)."]}}